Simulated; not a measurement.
{"formula": "LiFeN", "space_group": "Pnma", "property": "magnetic ground state among collinear orders", "method": {"name": "r²SCAN", "program": "dft", "known_error": "On insulators without a U in our tests, it told rightly whether a magnet has a net moment or is an antiferromagnet in 124 of 135, missed measured ordered moments by 0.4 μB on average, and gave an order to 9 of 22 that really have none. Its competing phases and elements may have used any of our builds. Put on one zero, their energies agreed within 0.13 meV per atom in nine of ten, but about one magnetic run in fifty ended in another state."}, "notes": ["The moments are spins alone, and a site's is that within a sphere whose radius is about 0.4 of its atom's shortest bond."], "caution": "Some of these results are doubtful; see the notes after them.", "structure": {"cell": {"a": 9.939, "b": 2.919, "c": 4.649}, "sites": [["Li", "4c", 0.0481, 0.25, 0.1914], ["Fe", "4c", 0.2128, 0.25, 0.7494], ["N", "4c", 0.3539, 0.25, 0.4596]], "relaxed_in": "r²SCAN", "starting_structure": "a calculated one from the Materials Project"}, "values": {"magnetic_order": "antiferromagnetic", "kind_of_order_is_decided_in_this_method": true, "net_moment_μB_per_formula_unit": 0.0, "site_moments_μB": {"Fe": [2.73, -2.73]}, "list_of_orders_from_another_structure_or_filling": [{"order": "the ground state's order (spins opposed in half of the Fe–Fe pairs at 2.84 Å, none at 4.65 Å, none at 4.97 Å and half at 5.01 Å)", "energy_meV_per_magnetic_atom": -438}, {"order": "spins opposed in half of the Fe–Fe pairs at 2.84 Å, none at 4.65 Å, half at 4.97 Å and half at 5.01 Å", "energy_meV_per_magnetic_atom": -435}, {"order": "spins opposed in half of the Fe–Fe pairs at 2.84 Å, none at 4.65 Å, all at 4.97 Å and half at 5.01 Å", "energy_meV_per_magnetic_atom": -433}, {"order": "spins opposed in half of the Fe–Fe pairs at 2.84 Å, all at 4.65 Å, all at 4.97 Å and half at 5.01 Å", "energy_meV_per_magnetic_atom": -412}, {"order": "spins opposed in all of the Fe–Fe pairs at 2.84 Å, none at 4.65 Å, none at 4.97 Å and all at 5.01 Å", "energy_meV_per_magnetic_atom": -223}, {"order": "parallel spins", "energy_meV_per_magnetic_atom": 0}]}, "ground_state": {"method": "r²SCAN", "program": "dft", "energy_above_hull_meV_per_atom": 17}, "notes_on_the_results": {"notes": ["By their coarse meshes of k-points, the list's energies can be several meV off.", "The runs in the list of orders had another structure, spin state or filling of the orbitals than the ground state, so their energies don't measure the coupling of its spins.", "The crystal's relaxation moved far from the starting structure.", "The crystal lies 17 meV per atom above another structure of this formula, one from Alexandria in space group Pmn2_1.", "Spins are opposed in half of the Fe–Fe pairs at 2.84 Å and in all at 2.92 Å. The spins form (010) layers 1.5 Å apart, two up and two down.", "This is the lowest state found from 33 collinear starts. The list's distances and energies, per Fe, are from rougher runs with fewer k-points, on one structure close to the final one. With the two compared states relaxed and with the full k-points, this state lies 436 meV per Fe below parallel spins. The list leaves out further states, from −408 up. In the list, the states at −412, −223 and 0 are metals.", "Parallel spins gain 30 meV per Fe in another structure, to which an opposed order led, and the comparison allows for that.", "In its magnetic order, a distortion strains the crystal by up to 0.8% and shifts atoms by up to 0.03 Å, which is averaged out in the structure that is given.", "Without a U, the gap in r²SCAN of a compound with moments on an open d shell can be several times too narrow."]}}